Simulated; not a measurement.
{"formula": "Ba3CaPb2", "space_group": "Ibam", "property": "orbital make-up of the electronic states", "method": {"name": "r²SCAN, with Löwdin's projections of the states", "program": "our DFT code", "known_error": "In our tests on 61 crystals, our DFT code and VASP agreed within 0.05 eV on a centre and 1 point on a share nine times in ten, but another choice of orbitals often changes a share by 10 to 60% of itself, and typically moves a centre by 0.1 eV, or by 0.3 for an early metal's d and 0.7 for a metal's p."}, "notes": ["Our DFT code projects the states on free atoms' orbitals, made orthogonal by Löwdin's method, and our own script averages over energy, so counts and shares are approximate.", "A shell's centre is the mean energy of the middle 80% of its filled states, over all its element's atoms, and its marks are the means around their 10% and 90% points. Its count includes its share of the bonds, so a formally empty shell has one too.", "Energies are from the valence-band top, and states are counted down to −17 eV. A shell may have gaps between its marks, so its centre is a mean and needn't be a level. Weight in a distant band can pull a mark far out, and the centre too.", "The shares of the highest filled and the lowest empty state are means over any states that are degenerate with them. Those within 0.3 eV can differ, since a flatter band nearby can outweigh that state.", "The rest of the states lies in shells that aren't named, such as most elements' outer s, or in no orbital, as between the atoms. Most metals' empty p shells aren't projected on, so their neighbours' counts and shares take in part of that weight.", "The empty d shells of Ba and Ca are projected on for the shares, and not for the counts.", "The d shells of Ba and Ca are wide enough to take in part of the neighbours' states, so their weight in the filled states can be too high.", "These states are calculated without spin–orbit coupling, which would split Ba 5p and Pb 6p, and could mix or swap the make-up of the band edges.", "The remaining notes are on the crystal's structure and ground state.", "Without spin–orbit coupling, the gap in r²SCAN of a compound of Pb, Bi or Po can be far wider than the real one, as it is in PbTe and Bi₂Te₃.", "With spin–orbit coupling a gap in r²SCAN is usually too narrow, so it needn't be nearer the real one than the gap without."], "values": {"filled_shells": {"Ba 5p": {"electrons_per_atom": 6.0, "centre_eV": -14.42, "lower_mark_eV": -14.7, "upper_mark_eV": -14.0}, "Pb 6s": {"electrons_per_atom": 1.8, "centre_eV": -7.92, "lower_mark_eV": -8.1, "upper_mark_eV": -7.6}, "Pb 6p": {"electrons_per_atom": 4.4, "centre_eV": -1.04, "lower_mark_eV": -2.0, "upper_mark_eV": -0.5}}, "shares_within_0.3_eV_of_the_valence_band_top_percent": {"Pb 6p": 70, "Ba 5d": 23, "Ca 3d": 2, "the rest": 5}, "shares_within_0.3_eV_of_the_conduction_band_bottom_percent": {"Ba 5d": 64, "Ca 3d": 10, "Pb 6p": 7, "Pb 6s": 1, "the rest": 17}, "shares_of_the_highest_filled_state_percent": {"Pb 6p": 74, "Ba 5d": 22, "the rest": 4}, "shares_of_the_lowest_empty_state_percent": {"Ba 5d": 91, "Ca 3d": 4, "the rest": 5}}, "structure": {"cell": {"a": 8.034, "b": 17.207, "c": 7.632}, "sites": [["Ba", "4a", 0, 0, 0.25], ["Ba", "8j", 0.2113, 0.3164, 0], ["Ca", "4b", 0.5, 0, 0.25], ["Pb", "8j", 0.2268, 0.6164, 0]], "relaxed_in": "r²SCAN", "starting_structure": "a calculated one from the Alexandria database"}, "ground_state": {"method": "r²SCAN", "program": "our DFT code", "energy_above_hull_meV_per_atom": 56, "magnetic_order": "none"}, "notes_on_the_results": {"notes": ["The highest energy at which Ba 5p holds most of the states is −13.78 eV, and the next band begins 5.45 eV above that."]}, "run_times": {"this_property": ["Our DFT code, r²SCAN single point with density of states, 2 runs (12 atoms, 5×5×5 k-mesh, 8×8×8 k-mesh for the density of states): 68 to 75 s each on 16 vCPUs (Intel Xeon).", "Of these, the runs added for the analysis of the shells (methods run: r²SCAN) used 20 vCPU-minutes.", "Of these, the runs added for the analysis of the band edges (methods run: r²SCAN) used 18 vCPU-minutes.", "A calculation may also rest on runs that weren't added for it."]}}